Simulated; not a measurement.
{"material": "amorphous In₀.₇Er₀.₃O₁.₅ on GaN", "family": "amorphous insulators on GaN and silicon carbide", "design": {"channel": "GaN", "host": "In", "guest": "Er", "share": 0.3, "nitrogen": 0}, "what": "one periodic stack of amorphous In₀.₇Er₀.₃O₁.₅ and GaN(0001), with two interfaces", "formula": "Er14Ga120In32H18N120O78", "method": "Quenched from the melt with the learned potential PET-MAD, and partly relaxed in r²SCAN (our DFT code) with the channel's inner planes held. The barriers use this stack's line-up, HSE06 edges for the channel, and dielectric-dependent PBE0 edges for the vibrating glass. The channel is two mirrored halves, whose backs are capped with hydrogen and face each other across a gap.", "check_against_measurements": {"summary": "Barriers for holes were compared with 18 photoemission values from three groups, mostly of simple oxides on GaN. A change of insulator within one group's values was 0.63 eV off, against 1.03 eV for predicting no change, but among the metal oxides alone it was hardly better than predicting no change. Barriers for electrons failed the same check (1.6 eV off, no better than no change), and oxynitrides, the interface's own dipole and the other properties are unchecked.", "properties": {"barrier for holes": {"bar": "missed, with an error in a change of 0.63 eV, where 0.5 was allowed and predicting no change gives 1.03", "least_change_taken_as_resolved": "0.65 eV"}}, "failed": {"barrier for electrons": "an error in a change of 1.63 eV, against a bar of 0.50 and 1.60 for predicting no change"}}, "known_limit": "Against 12 measured cases on GaN and SiC, ten of this method's conduction edges were within about 0.8 eV, as often high as low. MgO's was about 3 eV too low, and that of an oxide of Al and Ti 1.5 eV too high. So a change in the barrier for electrons between insulators was no better than predicting none. Where our DFT code holds a lanthanide's 4f shell in the core, it uses pslibrary's PAW files with an added f projector. That projector was set by agreement with VASP, so a repeat in VASP isn't wholly independent.", "caveats": ["The learned potential treated Er as Y. DFT has Er with its 4f shell in the core, so the edges leave out any 4f levels.", "By our own rule, a cell is partly crystallised if its cations' strongest Bragg peak is over half a perfect crystal's. Glassy ones have 0.15 to 0.4 of it, and some lie between.", "The hybrid's gaps of these glasses can miss those of real films by about 2 eV either way. Silica's is 9.9 eV against a measured 8.9 (Afanas'ev and Stesmans, 2000), and MgO's barriers on GaN are 2.3 eV for holes and 0.1 for electrons, against a measured 1.2 and 2.8 (Supardan and colleagues, 2019)."], "quench_ps": 13.8, "partly_crystallised": false, "strongest_bragg_peak_of_the_cations": 0.335, "barriers_ev": {"electrons": -0.993, "holes": 1.185}, "r2scan_gap_at_one_k_point_ev": 1.448, "largest_force_left_ev_angstrom": 0.111, "structure_from_learned_potential": {"lattice_angstrom": [[9.567, 5.524, 0.0], [-9.567, 5.524, 0.0], [0.0, 0.0, 47.795]], "sites_fractional": [["Ga", 0.0012, 0.5047, 0.5875], ["Ga", 0.1687, 0.8409, 0.5878], ["Ga", 0.9986, 0.0042, 0.5887], ["Ga", 0.1656, 0.3382, 0.5868], ["Ga", 0.3342, 0.6735, 0.586], ["Ga", 0.3321, 0.1711, 0.5881], ["Ga", 0.4994, 0.5046, 0.5855], ["Ga", 0.6679, 0.8398, 0.5864], ["Ga", 0.5011, 0.011, 0.5857], ["Ga", 0.6669, 0.3405, 0.5875], ["Ga", 0.8308, 0.673, 0.5862], ["Ga", 0.8336, 0.1747, 0.5879], ["N", 0.1664, 0.6726, 0.574], ["N", 0.332, 0.0051, 0.5733], ["N", 0.1651, 0.1699, 0.5744], ["N", 0.3324, 0.5049, 0.5732], ["N", 0.5012, 0.8416, 0.5735], ["N", 0.4991, 0.3363, 0.5737], ["N", 0.6657, 0.6723, 0.5728], ["N", 0.8352, 0.0075, 0.5741], ["N", 0.6689, 0.1758, 0.5734], ["N", 0.8339, 0.5063, 0.574], ["N", 0.0001, 0.8389, 0.5741], ["N", 0.0006, 0.3397, 0.5733], ["Ga", 0.1662, 0.6674, 0.5331], ["Ga", 0.3328, 0.0005, 0.5328], ["Ga", 0.1664, 0.1667, 0.5334], ["Ga", 0.3328, 0.5003, 0.5326], ["Ga", 0.5004, 0.8344, 0.5327], ["Ga", 0.4998, 0.3329, 0.533], ["Ga", 0.6667, 0.6675, 0.5324], ["Ga", 0.8343, 0.0015, 0.5332], ["Ga", 0.6676, 0.1682, 0.5328], ["Ga", 0.8334, 0.5005, 0.5331], ["Ga", 0.0003, 0.8345, 0.5332], ["Ga", 1.0, 0.3341, 0.5329], ["N", 0.0, 0.5, 0.5193], ["N", 0.1667, 0.8333, 0.5193], ["N", 0.0, 0.0, 0.5193], ["N", 0.1667, 0.3333, 0.5193], ["N", 0.3333, 0.6667, 0.5193], ["N", 0.3333, 0.1667, 0.5193], ["N", 0.5, 0.5, 0.5193], ["N", 0.6667, 0.8333, 0.5193], ["N", 0.5, 0.0, 0.5193], ["N", 0.6667, 0.3333, 0.5193], ["N", 0.8333, 0.6667, 0.5193], ["N", 0.8333, 0.1667, 0.5193], ["Ga", 0.0, 0.5, 0.4784], ["Ga", 0.1667, 0.8333, 0.4784], ["Ga", 0.0, 0.0, 0.4784], ["Ga", 0.1667, 0.3333, 0.4784], ["Ga", 0.3333, 0.6667, 0.4784], ["Ga", 0.3333, 0.1667, 0.4784], ["Ga", 0.5, 0.5, 0.4784], ["Ga", 0.6667, 0.8333, 0.4784], ["Ga", 0.5, 0.0, 0.4784], ["Ga", 0.6667, 0.3333, 0.4784], ["Ga", 0.8333, 0.6667, 0.4784], ["Ga", 0.8333, 0.1667, 0.4784], ["N", 0.1667, 0.6667, 0.465], ["N", 0.3333, 1.0, 0.465], ["N", 0.1667, 0.1667, 0.465], ["N", 0.3333, 0.5, 0.465], ["N", 0.5, 0.8333, 0.465], ["N", 0.5, 0.3333, 0.465], ["N", 0.6667, 0.6667, 0.465], ["N", 0.8333, 1.0, 0.465], ["N", 0.6667, 0.1667, 0.465], ["N", 0.8333, 0.5, 0.465], ["N", 0.0, 0.8333, 0.465], ["N", 1.0, 0.3333, 0.465], ["Ga", 0.1667, 0.6667, 0.424], ["Ga", 0.3333, 1.0, 0.424], ["Ga", 0.1667, 0.1667, 0.424], ["Ga", 0.3333, 0.5, 0.424], ["Ga", 0.5, 0.8333, 0.424], ["Ga", 0.5, 0.3333, 0.424], ["Ga", 0.6667, 0.6667, 0.424], ["Ga", 0.8333, 1.0, 0.424], ["Ga", 0.6667, 0.1667, 0.424], ["Ga", 0.8333, 0.5, 0.424], ["Ga", 0.0, 0.8333, 0.424], ["Ga", 1.0, 0.3333, 0.424], ["N", 0.0, 0.5, 0.4106], ["N", 0.1667, 0.8333, 0.4106], ["N", 0.0, 0.0, 0.4106], ["N", 0.1667, 0.3333, 0.4106], ["N", 0.3333, 0.6667, 0.4106], ["N", 0.3333, 0.1667, 0.4106], ["N", 0.5, 0.5, 0.4106], ["N", 0.6667, 0.8333, 0.4106], ["N", 0.5, 0.0, 0.4106], ["N", 0.6667, 0.3333, 0.4106], ["N", 0.8333, 0.6667, 0.4106], ["N", 0.8333, 0.1667, 0.4106], ["Ga", 0.0, 0.5, 0.3697], ["Ga", 0.1667, 0.8333, 0.3697], ["Ga", 0.0, 0.0, 0.3697], ["Ga", 0.1667, 0.3333, 0.3697], ["Ga", 0.3333, 0.6667, 0.3697], ["Ga", 0.3333, 0.1667, 0.3697], ["Ga", 0.5, 0.5, 0.3697], ["Ga", 0.6667, 0.8333, 0.3697], ["Ga", 0.5, 0.0, 0.3697], ["Ga", 0.6667, 0.3333, 0.3697], ["Ga", 0.8333, 0.6667, 0.3697], ["Ga", 0.8333, 0.1667, 0.3697], ["N", 0.1667, 0.6667, 0.3563], ["N", 0.3333, 1.0, 0.3563], ["N", 0.1667, 0.1667, 0.3563], ["N", 0.3333, 0.5, 0.3563], ["N", 0.5, 0.8333, 0.3563], ["N", 0.5, 0.3333, 0.3563], ["N", 0.6667, 0.6667, 0.3563], ["N", 0.8333, 1.0, 0.3563], ["N", 0.6667, 0.1667, 0.3563], ["N", 0.8333, 0.5, 0.3563], ["N", 0.0, 0.8333, 0.3563], ["N", 1.0, 0.3333, 0.3563], ["H", 0.3333, 1.0, 0.335], ["H", 0.1667, 0.1667, 0.335], ["H", 0.3333, 0.5, 0.335], ["H", 0.5, 0.8333, 0.335], ["H", 0.6667, 0.6667, 0.335], ["H", 0.6667, 0.1667, 0.335], ["H", 0.8333, 0.5, 0.335], ["H", 0.0, 0.8333, 0.335], ["H", 1.0, 0.3333, 0.335], ["Ga", 0.0017, 0.5025, 0.0011], ["Ga", 0.1702, 0.8337, 0.9995], ["Ga", 0.0006, 0.9979, 0.0007], ["Ga", 0.1676, 0.3321, 0.0004], ["Ga", 0.3343, 0.6668, 0.9999], ["Ga", 0.3363, 0.1655, 0.9997], ["Ga", 0.4995, 0.4961, 0.0006], ["Ga", 0.6675, 0.8321, 0.9998], ["Ga", 0.5039, 0.9982, 0.9994], ["Ga", 0.6693, 0.329, 0.9988], ["Ga", 0.8294, 0.6631, 0.999], ["Ga", 0.8398, 0.1684, 0.9988], ["N", 0.17, 0.6686, 0.0139], ["N", 0.3373, 0.9992, 0.0132], ["N", 0.1687, 0.166, 0.0134], ["N", 0.3337, 0.4987, 0.0133], ["N", 0.5012, 0.8323, 0.0135], ["N", 0.5033, 0.3309, 0.0132], ["N", 0.6657, 0.6643, 0.0133], ["N", 0.8345, 0.0002, 0.0133], ["N", 0.6703, 0.1645, 0.0127], ["N", 0.8311, 0.4985, 0.0133], ["N", 0.9989, 0.8286, 0.0127], ["N", 0.0033, 0.3348, 0.0135], ["Ga", 0.1675, 0.6673, 0.0543], ["Ga", 0.3341, 0.9998, 0.0539], ["Ga", 0.1672, 0.1667, 0.0542], ["Ga", 0.3334, 0.5, 0.0542], ["Ga", 0.5003, 0.8334, 0.0541], ["Ga", 0.5008, 0.3328, 0.054], ["Ga", 0.6669, 0.6666, 0.0541], ["Ga", 0.8333, 0.0004, 0.054], ["Ga", 0.6673, 0.1665, 0.0537], ["Ga", 0.8325, 0.4998, 0.054], ["Ga", 0.9998, 0.8322, 0.0538], ["Ga", 0.0002, 0.3332, 0.0542], ["N", 0.0, 0.5, 0.0677], ["N", 0.1667, 0.8333, 0.0677], ["N", 0.0, 0.0, 0.0677], ["N", 0.1667, 0.3333, 0.0677], ["N", 0.3333, 0.6667, 0.0677], ["N", 0.3333, 0.1667, 0.0677], ["N", 0.5, 0.5, 0.0677], ["N", 0.6667, 0.8333, 0.0677], ["N", 0.5, 0.0, 0.0677], ["N", 0.6667, 0.3333, 0.0677], ["N", 0.8333, 0.6667, 0.0677], ["N", 0.8333, 0.1667, 0.0677], ["Ga", 0.0, 0.5, 0.1087], ["Ga", 0.1667, 0.8333, 0.1087], ["Ga", 0.0, 0.0, 0.1087], ["Ga", 0.1667, 0.3333, 0.1087], ["Ga", 0.3333, 0.6667, 0.1087], ["Ga", 0.3333, 0.1667, 0.1087], ["Ga", 0.5, 0.5, 0.1087], ["Ga", 0.6667, 0.8333, 0.1087], ["Ga", 0.5, 0.0, 0.1087], ["Ga", 0.6667, 0.3333, 0.1087], ["Ga", 0.8333, 0.6667, 0.1087], ["Ga", 0.8333, 0.1667, 0.1087], ["N", 0.1667, 0.6667, 0.1221], ["N", 0.3333, 1.0, 0.1221], ["N", 0.1667, 0.1667, 0.1221], ["N", 0.3333, 0.5, 0.1221], ["N", 0.5, 0.8333, 0.1221], ["N", 0.5, 0.3333, 0.1221], ["N", 0.6667, 0.6667, 0.1221], ["N", 0.8333, 1.0, 0.1221], ["N", 0.6667, 0.1667, 0.1221], ["N", 0.8333, 0.5, 0.1221], ["N", 0.0, 0.8333, 0.1221], ["N", 1.0, 0.3333, 0.1221], ["Ga", 0.1667, 0.6667, 0.163], ["Ga", 0.3333, 1.0, 0.163], ["Ga", 0.1667, 0.1667, 0.163], ["Ga", 0.3333, 0.5, 0.163], ["Ga", 0.5, 0.8333, 0.163], ["Ga", 0.5, 0.3333, 0.163], ["Ga", 0.6667, 0.6667, 0.163], ["Ga", 0.8333, 1.0, 0.163], ["Ga", 0.6667, 0.1667, 0.163], ["Ga", 0.8333, 0.5, 0.163], ["Ga", 0.0, 0.8333, 0.163], ["Ga", 1.0, 0.3333, 0.163], ["N", 0.0, 0.5, 0.1764], ["N", 0.1667, 0.8333, 0.1764], ["N", 0.0, 0.0, 0.1764], ["N", 0.1667, 0.3333, 0.1764], ["N", 0.3333, 0.6667, 0.1764], ["N", 0.3333, 0.1667, 0.1764], ["N", 0.5, 0.5, 0.1764], ["N", 0.6667, 0.8333, 0.1764], ["N", 0.5, 0.0, 0.1764], ["N", 0.6667, 0.3333, 0.1764], ["N", 0.8333, 0.6667, 0.1764], ["N", 0.8333, 0.1667, 0.1764], ["Ga", 0.0, 0.5, 0.2174], ["Ga", 0.1667, 0.8333, 0.2174], ["Ga", 0.0, 0.0, 0.2174], ["Ga", 0.1667, 0.3333, 0.2174], ["Ga", 0.3333, 0.6667, 0.2174], ["Ga", 0.3333, 0.1667, 0.2174], ["Ga", 0.5, 0.5, 0.2174], ["Ga", 0.6667, 0.8333, 0.2174], ["Ga", 0.5, 0.0, 0.2174], ["Ga", 0.6667, 0.3333, 0.2174], ["Ga", 0.8333, 0.6667, 0.2174], ["Ga", 0.8333, 0.1667, 0.2174], ["N", 0.1667, 0.6667, 0.2308], ["N", 0.3333, 1.0, 0.2308], ["N", 0.1667, 0.1667, 0.2308], ["N", 0.3333, 0.5, 0.2308], ["N", 0.5, 0.8333, 0.2308], ["N", 0.5, 0.3333, 0.2308], ["N", 0.6667, 0.6667, 0.2308], ["N", 0.8333, 1.0, 0.2308], ["N", 0.6667, 0.1667, 0.2308], ["N", 0.8333, 0.5, 0.2308], ["N", 0.0, 0.8333, 0.2308], ["N", 1.0, 0.3333, 0.2308], ["H", 0.3333, 1.0, 0.2521], ["H", 0.1667, 0.1667, 0.2521], ["H", 0.3333, 0.5, 0.2521], ["H", 0.5, 0.8333, 0.2521], ["H", 0.6667, 0.6667, 0.2521], ["H", 0.6667, 0.1667, 0.2521], ["H", 0.8333, 0.5, 0.2521], ["H", 0.0, 0.8333, 0.2521], ["H", 1.0, 0.3333, 0.2521], ["O", 0.6693, 0.8501, 0.6248], ["In", 0.4071, 0.1502, 0.7677], ["O", 0.006, 0.8111, 0.7518], ["In", 0.8377, 0.3501, 0.651], ["O", 0.5399, 0.1261, 0.9046], ["O", 0.4558, 0.2758, 0.7329], ["In", 0.4965, 0.1793, 0.6507], ["In", 0.5063, 0.8148, 0.9361], ["O", 0.814, 0.0164, 0.6769], ["In", 0.0316, 0.2989, 0.7667], ["In", 0.7587, 0.6718, 0.7665], ["O", 0.8131, 0.6556, 0.9589], ["Er", 0.8405, 0.9057, 0.9312], ["Er", 0.1701, 0.7307, 0.76], ["O", 0.004, 0.5235, 0.9636], ["O", 0.2335, 0.6981, 0.7997], ["O", 0.7603, 0.1245, 0.8542], ["Er", 0.3459, 0.9988, 0.9332], ["In", 0.9446, 0.1847, 0.8752], ["In", 0.0229, 0.9863, 0.7718], ["O", 0.3291, 0.1614, 0.6264], ["O", 0.4243, 0.3817, 0.8445], ["O", 0.5418, 0.5278, 0.7802], ["Er", 0.4832, 0.5937, 0.8668], ["O", 0.6852, 0.9728, 0.9136], ["In", 0.7649, 0.8585, 0.8349], ["O", 0.5138, 0.9965, 0.9598], ["O", 0.6765, 0.6468, 0.8428], ["O", 0.4967, 0.5071, 0.6238], ["In", 0.0038, 0.6988, 0.9402], ["O", 0.6668, 0.3531, 0.6268], ["In", 0.3606, 0.5025, 0.7646], ["O", 0.5762, 0.8234, 0.8529], ["Er", 0.6224, 0.4615, 0.818], ["O", 0.3497, 0.6514, 0.7391], ["O", 0.9726, 0.332, 0.684], ["O", 0.7894, 0.5537, 0.7334], ["O", 0.5106, 0.3568, 0.6763], ["O", 0.8369, 0.5277, 0.6747], ["O", 0.1619, 0.8453, 0.6266], ["O", 0.1655, 0.3462, 0.6253], ["O", 0.2017, 0.3545, 0.7357], ["O", 0.2728, 0.1152, 0.9065], ["O", 0.1795, 0.8431, 0.9609], ["O", 0.331, 0.5012, 0.6865], ["In", 0.1902, 0.6292, 0.8873], ["In", 0.3345, 0.5095, 0.6437], ["Er", 0.3174, 0.2957, 0.7025], ["O", 0.3466, 0.6826, 0.6247], ["In", 0.6934, 0.1609, 0.9358], ["O", 0.1694, 0.3336, 0.9603], ["In", 0.2233, 0.2433, 0.8265], ["O", 0.6087, 0.9696, 0.7981], ["Er", 0.5384, 0.7298, 0.7081], ["O", 0.3454, 0.0434, 0.681], ["O", 0.7579, 0.2663, 0.7345], ["O", 0.5986, 0.9595, 0.7251], ["O", 0.6909, 0.7778, 0.7413], ["O", 0.9362, 0.9981, 0.8558], ["O", 0.5076, 0.0286, 0.6242], ["O", 0.9893, 0.8286, 0.6742], ["Er", 0.4524, 0.211, 0.8709], ["In", 0.383, 0.9247, 0.7096], ["O", 0.6327, 0.4312, 0.8983], ["O", 0.0046, 0.5734, 0.9097], ["In", 0.3456, 0.506, 0.9389], ["O", 0.3078, 0.6279, 0.8512], ["O", 0.3333, 0.9515, 0.7506], ["O", 0.8625, 0.1935, 0.9604], ["O", 0.5935, 0.259, 0.7896], ["Er", 0.8251, 0.4355, 0.8804], ["O", 0.9972, 0.5132, 0.6265], ["In", 0.7034, 0.9476, 0.7633], ["O", 0.8922, 0.3115, 0.7977], ["In", 0.5793, 0.989, 0.8785], ["O", 0.6565, 0.6844, 0.676], ["O", 0.5032, 0.6445, 0.9112], ["O", 0.6653, 0.3284, 0.8464], ["In", 0.8198, 0.4061, 0.768], ["O", 0.8276, 0.8666, 0.7926], ["O", 0.3434, 0.6661, 0.9614], ["Er", 0.4174, 0.8326, 0.8246], ["O", 0.6672, 0.2108, 0.6779], ["O", 0.6704, 0.3182, 0.9597], ["O", 0.9216, 0.0918, 0.7544], ["O", 0.1888, 0.4597, 0.9093], ["O", 0.3302, 0.1548, 0.9615], ["In", 0.0886, 0.9936, 0.8811], ["O", 0.9777, 0.8339, 0.9102], ["In", 0.5092, 0.8658, 0.6426], ["In", 0.992, 0.6785, 0.6452], ["In", 0.6435, 0.4703, 0.9397], ["O", 0.2202, 0.1299, 0.7864], ["O", 0.4869, 0.4739, 0.9619], ["O", 0.8618, 0.2831, 0.9047], ["In", 0.6517, 0.5235, 0.6508], ["O", 0.0168, 0.5431, 0.8564], ["O", 0.2378, 0.0923, 0.8499], ["O", 0.8481, 0.199, 0.6257], ["In", 0.8165, 0.8531, 0.6541], ["O", 0.4341, 0.8124, 0.6816], ["O", 0.3579, 0.8264, 0.9045], ["O", 0.1515, 0.153, 0.6778], ["O", 0.0404, 0.4894, 0.7523], ["O", 0.8209, 0.5605, 0.7924], ["O", 0.0996, 0.3084, 0.8471], ["In", 0.0142, 0.3842, 0.9369], ["O", 0.6707, 0.8307, 0.9618], ["O", 0.1491, 0.7119, 0.711], ["O", 0.821, 0.6817, 0.6254], ["O", 0.4712, 0.0295, 0.8454], ["O", 0.0119, 0.1098, 0.9089], ["O", 0.2069, 0.388, 0.7947], ["Er", 0.6565, 0.3614, 0.7097], ["In", 0.9541, 0.7091, 0.7103], ["In", 0.7705, 0.1332, 0.7046], ["O", 0.9936, 0.0035, 0.6281], ["Er", 0.1099, 0.4903, 0.824], ["O", 0.0005, 0.9991, 0.9625], ["In", 0.1669, 0.1583, 0.9404], ["Er", 0.1523, 0.5048, 0.7104], ["In", 0.1736, 0.0085, 0.6534], ["In", 0.6796, 0.1736, 0.8197], ["Er", 0.0034, 0.1882, 0.6541]]}, "structure_after_r2scan": {"lattice_angstrom": [[9.567, 5.524, 0.0], [-9.567, 5.524, 0.0], [0.0, 0.0, 47.795]], "sites_fractional": [["Ga", 0.9997, 0.5014, 0.5875], ["Ga", 0.1673, 0.8374, 0.5878], ["Ga", 0.9975, 0.0008, 0.5889], ["Ga", 0.164, 0.3343, 0.5872], ["Ga", 0.3318, 0.6681, 0.5862], ["Ga", 0.331, 0.1676, 0.5883], ["Ga", 0.4985, 0.5012, 0.586], ["Ga", 0.6667, 0.8365, 0.5868], ["Ga", 0.4998, 0.007, 0.5859], ["Ga", 0.666, 0.3371, 0.5877], ["Ga", 0.8295, 0.6696, 0.5866], ["Ga", 0.8329, 0.1709, 0.5883], ["N", 0.1652, 0.6693, 0.5741], ["N", 0.3311, 0.002, 0.5734], ["N", 0.164, 0.1666, 0.5746], ["N", 0.3313, 0.5008, 0.5735], ["N", 0.4994, 0.8374, 0.5739], ["N", 0.4984, 0.3334, 0.5739], ["N", 0.6646, 0.6692, 0.5732], ["N", 0.834, 0.004, 0.5743], ["N", 0.6683, 0.1725, 0.5738], ["N", 0.8326, 0.5033, 0.5742], ["N", 0.9986, 0.8357, 0.5744], ["N", 0.9995, 0.3365, 0.5736], ["Ga", 0.1661, 0.6671, 0.533], ["Ga", 0.3327, 0.0002, 0.5328], ["Ga", 0.1662, 0.1663, 0.5334], ["Ga", 0.3327, 0.4997, 0.5327], ["Ga", 0.5002, 0.834, 0.5328], ["Ga", 0.4997, 0.3327, 0.533], ["Ga", 0.6666, 0.6671, 0.5325], ["Ga", 0.8342, 0.0011, 0.5333], ["Ga", 0.6676, 0.1679, 0.5329], ["Ga", 0.8332, 0.5002, 0.5331], ["Ga", 0.0, 0.8342, 0.5332], ["Ga", 0.9999, 0.3337, 0.533], ["N", 0.0, 0.5, 0.5193], ["N", 0.1667, 0.8333, 0.5193], ["N", 0.0, 0.0, 0.5193], ["N", 0.1667, 0.3333, 0.5193], ["N", 0.3333, 0.6667, 0.5193], ["N", 0.3333, 0.1667, 0.5193], ["N", 0.5, 0.5, 0.5193], ["N", 0.6667, 0.8333, 0.5193], ["N", 0.5, 0.0, 0.5193], ["N", 0.6667, 0.3333, 0.5193], ["N", 0.8333, 0.6667, 0.5193], ["N", 0.8333, 0.1667, 0.5193], ["Ga", 0.0, 0.5, 0.4784], ["Ga", 0.1667, 0.8333, 0.4784], ["Ga", 0.0, 0.0, 0.4784], ["Ga", 0.1667, 0.3333, 0.4784], ["Ga", 0.3333, 0.6667, 0.4784], ["Ga", 0.3333, 0.1667, 0.4784], ["Ga", 0.5, 0.5, 0.4784], ["Ga", 0.6667, 0.8333, 0.4784], ["Ga", 0.5, 0.0, 0.4784], ["Ga", 0.6667, 0.3333, 0.4784], ["Ga", 0.8333, 0.6667, 0.4784], ["Ga", 0.8333, 0.1667, 0.4784], ["N", 0.1667, 0.6667, 0.465], ["N", 0.3333, 1.0, 0.465], ["N", 0.1667, 0.1667, 0.465], ["N", 0.3333, 0.5, 0.465], ["N", 0.5, 0.8333, 0.465], ["N", 0.5, 0.3333, 0.465], ["N", 0.6667, 0.6667, 0.465], ["N", 0.8333, 1.0, 0.465], ["N", 0.6667, 0.1667, 0.465], ["N", 0.8333, 0.5, 0.465], ["N", 0.0, 0.8333, 0.465], ["N", 1.0, 0.3333, 0.465], ["Ga", 0.1667, 0.6667, 0.424], ["Ga", 0.3333, 1.0, 0.424], ["Ga", 0.1667, 0.1667, 0.424], ["Ga", 0.3333, 0.5, 0.424], ["Ga", 0.5, 0.8333, 0.424], ["Ga", 0.5, 0.3333, 0.424], ["Ga", 0.6667, 0.6667, 0.424], ["Ga", 0.8333, 1.0, 0.424], ["Ga", 0.6667, 0.1667, 0.424], ["Ga", 0.8333, 0.5, 0.424], ["Ga", 0.0, 0.8333, 0.424], ["Ga", 1.0, 0.3333, 0.424], ["N", 0.0, 0.5, 0.4106], ["N", 0.1667, 0.8333, 0.4106], ["N", 0.0, 0.0, 0.4106], ["N", 0.1667, 0.3333, 0.4106], ["N", 0.3333, 0.6667, 0.4106], ["N", 0.3333, 0.1667, 0.4106], ["N", 0.5, 0.5, 0.4106], ["N", 0.6667, 0.8333, 0.4106], ["N", 0.5, 0.0, 0.4106], ["N", 0.6667, 0.3333, 0.4106], ["N", 0.8333, 0.6667, 0.4106], ["N", 0.8333, 0.1667, 0.4106], ["Ga", 0.0, 0.5, 0.3697], ["Ga", 0.1667, 0.8333, 0.3697], ["Ga", 0.0, 0.0, 0.3697], ["Ga", 0.1667, 0.3333, 0.3697], ["Ga", 0.3333, 0.6667, 0.3697], ["Ga", 0.3333, 0.1667, 0.3697], ["Ga", 0.5, 0.5, 0.3697], ["Ga", 0.6667, 0.8333, 0.3697], ["Ga", 0.5, 0.0, 0.3697], ["Ga", 0.6667, 0.3333, 0.3697], ["Ga", 0.8333, 0.6667, 0.3697], ["Ga", 0.8333, 0.1667, 0.3697], ["N", 0.1667, 0.6667, 0.3563], ["N", 0.3333, 1.0, 0.3563], ["N", 0.1667, 0.1667, 0.3563], ["N", 0.3333, 0.5, 0.3563], ["N", 0.5, 0.8333, 0.3563], ["N", 0.5, 0.3333, 0.3563], ["N", 0.6667, 0.6667, 0.3563], ["N", 0.8333, 1.0, 0.3563], ["N", 0.6667, 0.1667, 0.3563], ["N", 0.8333, 0.5, 0.3563], ["N", 0.0, 0.8333, 0.3563], ["N", 1.0, 0.3333, 0.3563], ["H", 0.3333, 1.0, 0.335], ["H", 0.1667, 0.1667, 0.335], ["H", 0.3333, 0.5, 0.335], ["H", 0.5, 0.8333, 0.335], ["H", 0.6667, 0.6667, 0.335], ["H", 0.6667, 0.1667, 0.335], ["H", 0.8333, 0.5, 0.335], ["H", 0.0, 0.8333, 0.335], ["H", 1.0, 0.3333, 0.335], ["Ga", 0.0015, 0.5011, 0.0004], ["Ga", 0.1693, 0.8324, 0.9993], ["Ga", 0.9999, 0.9967, 0.0008], ["Ga", 0.1672, 0.3302, 0.0005], ["Ga", 0.3342, 0.6653, 0.0001], ["Ga", 0.3364, 0.1638, 0.9996], ["Ga", 0.4991, 0.4949, 0.0006], ["Ga", 0.6675, 0.8307, 0.9998], ["Ga", 0.5029, 0.9966, 0.9993], ["Ga", 0.669, 0.328, 0.9986], ["Ga", 0.8288, 0.6614, 0.9991], ["Ga", 0.8382, 0.1665, 0.9989], ["N", 0.1693, 0.6671, 0.0136], ["N", 0.3366, 0.9974, 0.0131], ["N", 0.1689, 0.1646, 0.0133], ["N", 0.3333, 0.4971, 0.0133], ["N", 0.5012, 0.8313, 0.0133], ["N", 0.5031, 0.3298, 0.0131], ["N", 0.6653, 0.663, 0.0133], ["N", 0.834, 0.9991, 0.0134], ["N", 0.6693, 0.1633, 0.0126], ["N", 0.8317, 0.497, 0.0131], ["N", 0.9987, 0.8276, 0.0126], ["N", 0.0026, 0.3334, 0.0132], ["Ga", 0.1672, 0.6671, 0.0542], ["Ga", 0.3339, 0.9995, 0.0539], ["Ga", 0.1673, 0.1666, 0.0542], ["Ga", 0.3333, 0.4998, 0.0542], ["Ga", 0.5003, 0.8334, 0.0541], ["Ga", 0.5008, 0.3327, 0.054], ["Ga", 0.6668, 0.6664, 0.0541], ["Ga", 0.8331, 0.0002, 0.0541], ["Ga", 0.667, 0.1663, 0.0537], ["Ga", 0.8326, 0.4996, 0.0539], ["Ga", 0.9997, 0.832, 0.0538], ["Ga", 0.0001, 0.3332, 0.0541], ["N", 0.0, 0.5, 0.0677], ["N", 0.1667, 0.8333, 0.0677], ["N", 0.0, 0.0, 0.0677], ["N", 0.1667, 0.3333, 0.0677], ["N", 0.3333, 0.6667, 0.0677], ["N", 0.3333, 0.1667, 0.0677], ["N", 0.5, 0.5, 0.0677], ["N", 0.6667, 0.8333, 0.0677], ["N", 0.5, 0.0, 0.0677], ["N", 0.6667, 0.3333, 0.0677], ["N", 0.8333, 0.6667, 0.0677], ["N", 0.8333, 0.1667, 0.0677], ["Ga", 0.0, 0.5, 0.1087], ["Ga", 0.1667, 0.8333, 0.1087], ["Ga", 0.0, 0.0, 0.1087], ["Ga", 0.1667, 0.3333, 0.1087], ["Ga", 0.3333, 0.6667, 0.1087], ["Ga", 0.3333, 0.1667, 0.1087], ["Ga", 0.5, 0.5, 0.1087], ["Ga", 0.6667, 0.8333, 0.1087], ["Ga", 0.5, 0.0, 0.1087], ["Ga", 0.6667, 0.3333, 0.1087], ["Ga", 0.8333, 0.6667, 0.1087], ["Ga", 0.8333, 0.1667, 0.1087], ["N", 0.1667, 0.6667, 0.1221], ["N", 0.3333, 1.0, 0.1221], ["N", 0.1667, 0.1667, 0.1221], ["N", 0.3333, 0.5, 0.1221], ["N", 0.5, 0.8333, 0.1221], ["N", 0.5, 0.3333, 0.1221], ["N", 0.6667, 0.6667, 0.1221], ["N", 0.8333, 1.0, 0.1221], ["N", 0.6667, 0.1667, 0.1221], ["N", 0.8333, 0.5, 0.1221], ["N", 0.0, 0.8333, 0.1221], ["N", 1.0, 0.3333, 0.1221], ["Ga", 0.1667, 0.6667, 0.163], ["Ga", 0.3333, 1.0, 0.163], ["Ga", 0.1667, 0.1667, 0.163], ["Ga", 0.3333, 0.5, 0.163], ["Ga", 0.5, 0.8333, 0.163], ["Ga", 0.5, 0.3333, 0.163], ["Ga", 0.6667, 0.6667, 0.163], ["Ga", 0.8333, 1.0, 0.163], ["Ga", 0.6667, 0.1667, 0.163], ["Ga", 0.8333, 0.5, 0.163], ["Ga", 0.0, 0.8333, 0.163], ["Ga", 1.0, 0.3333, 0.163], ["N", 0.0, 0.5, 0.1764], ["N", 0.1667, 0.8333, 0.1764], ["N", 0.0, 0.0, 0.1764], ["N", 0.1667, 0.3333, 0.1764], ["N", 0.3333, 0.6667, 0.1764], ["N", 0.3333, 0.1667, 0.1764], ["N", 0.5, 0.5, 0.1764], ["N", 0.6667, 0.8333, 0.1764], ["N", 0.5, 0.0, 0.1764], ["N", 0.6667, 0.3333, 0.1764], ["N", 0.8333, 0.6667, 0.1764], ["N", 0.8333, 0.1667, 0.1764], ["Ga", 0.0, 0.5, 0.2174], ["Ga", 0.1667, 0.8333, 0.2174], ["Ga", 0.0, 0.0, 0.2174], ["Ga", 0.1667, 0.3333, 0.2174], ["Ga", 0.3333, 0.6667, 0.2174], ["Ga", 0.3333, 0.1667, 0.2174], ["Ga", 0.5, 0.5, 0.2174], ["Ga", 0.6667, 0.8333, 0.2174], ["Ga", 0.5, 0.0, 0.2174], ["Ga", 0.6667, 0.3333, 0.2174], ["Ga", 0.8333, 0.6667, 0.2174], ["Ga", 0.8333, 0.1667, 0.2174], ["N", 0.1667, 0.6667, 0.2308], ["N", 0.3333, 1.0, 0.2308], ["N", 0.1667, 0.1667, 0.2308], ["N", 0.3333, 0.5, 0.2308], ["N", 0.5, 0.8333, 0.2308], ["N", 0.5, 0.3333, 0.2308], ["N", 0.6667, 0.6667, 0.2308], ["N", 0.8333, 1.0, 0.2308], ["N", 0.6667, 0.1667, 0.2308], ["N", 0.8333, 0.5, 0.2308], ["N", 0.0, 0.8333, 0.2308], ["N", 1.0, 0.3333, 0.2308], ["H", 0.3333, 1.0, 0.2521], ["H", 0.1667, 0.1667, 0.2521], ["H", 0.3333, 0.5, 0.2521], ["H", 0.5, 0.8333, 0.2521], ["H", 0.6667, 0.6667, 0.2521], ["H", 0.6667, 0.1667, 0.2521], ["H", 0.8333, 0.5, 0.2521], ["H", 0.0, 0.8333, 0.2521], ["H", 1.0, 0.3333, 0.2521], ["O", 0.6665, 0.8424, 0.6254], ["In", 0.3996, 0.1311, 0.7671], ["O", 0.001, 0.7893, 0.7517], ["In", 0.8375, 0.3414, 0.6514], ["O", 0.5316, 0.1148, 0.9041], ["O", 0.4503, 0.2581, 0.7325], ["In", 0.495, 0.171, 0.6507], ["In", 0.5057, 0.8089, 0.936], ["O", 0.8239, 0.011, 0.6779], ["In", 0.0269, 0.2825, 0.7667], ["In", 0.7485, 0.6509, 0.7667], ["O", 0.8117, 0.6501, 0.9593], ["Er", 0.8415, 0.9093, 0.9315], ["Er", 0.1786, 0.71, 0.7591], ["O", 0.0047, 0.5184, 0.9625], ["O", 0.2348, 0.6771, 0.7992], ["O", 0.7493, 0.1081, 0.8542], ["Er", 0.3426, 0.9909, 0.9333], ["In", 0.9348, 0.1719, 0.8747], ["In", 0.0165, 0.9648, 0.7711], ["O", 0.328, 0.1551, 0.6266], ["O", 0.4185, 0.3669, 0.8454], ["O", 0.5307, 0.511, 0.7817], ["Er", 0.4783, 0.5798, 0.8666], ["O", 0.6827, 0.9674, 0.9134], ["In", 0.7589, 0.8393, 0.8349], ["O", 0.5096, 0.9918, 0.9596], ["O", 0.6672, 0.6274, 0.8426], ["O", 0.4959, 0.5001, 0.6244], ["In", 0.0005, 0.6932, 0.9397], ["O", 0.666, 0.3457, 0.6273], ["In", 0.3542, 0.4931, 0.7651], ["O", 0.5692, 0.8051, 0.8527], ["Er", 0.611, 0.442, 0.8183], ["O", 0.3389, 0.6416, 0.7396], ["O", 0.9745, 0.3231, 0.684], ["O", 0.7803, 0.533, 0.7337], ["O", 0.5092, 0.3473, 0.6772], ["O", 0.8353, 0.5178, 0.6755], ["O", 0.1591, 0.8387, 0.6267], ["O", 0.1633, 0.3375, 0.6259], ["O", 0.2004, 0.3441, 0.7356], ["O", 0.2696, 0.1046, 0.9064], ["O", 0.1769, 0.8389, 0.9605], ["O", 0.3319, 0.4926, 0.6878], ["In", 0.1841, 0.6192, 0.8869], ["In", 0.3327, 0.4993, 0.6446], ["Er", 0.3177, 0.2897, 0.7028], ["O", 0.341, 0.6703, 0.6251], ["In", 0.687, 0.1568, 0.9353], ["O", 0.1676, 0.3271, 0.9603], ["In", 0.219, 0.2286, 0.8264], ["O", 0.6006, 0.9508, 0.7981], ["Er", 0.529, 0.715, 0.7081], ["O", 0.3417, 0.031, 0.6802], ["O", 0.751, 0.2496, 0.7347], ["O", 0.5973, 0.9412, 0.7247], ["O", 0.6702, 0.7504, 0.7425], ["O", 0.9239, 0.9808, 0.8571], ["O", 0.5052, 0.0198, 0.6245], ["O", 0.9878, 0.8186, 0.6752], ["Er", 0.4463, 0.1958, 0.8707], ["In", 0.368, 0.9047, 0.7083], ["O", 0.6299, 0.4224, 0.898], ["O", 0.9969, 0.5738, 0.9075], ["In", 0.3413, 0.4995, 0.9388], ["O", 0.3033, 0.6121, 0.8513], ["O", 0.3276, 0.9324, 0.7498], ["O", 0.8555, 0.1866, 0.9602], ["O", 0.5819, 0.2406, 0.7901], ["Er", 0.8195, 0.4256, 0.8799], ["O", 0.9933, 0.5061, 0.6266], ["In", 0.6963, 0.9294, 0.7632], ["O", 0.8881, 0.2968, 0.7977], ["In", 0.5682, 0.9721, 0.8785], ["O", 0.6522, 0.6763, 0.6768], ["O", 0.497, 0.6341, 0.9105], ["O", 0.6555, 0.3122, 0.8468], ["In", 0.8169, 0.3925, 0.768], ["O", 0.8226, 0.8483, 0.7925], ["O", 0.3453, 0.662, 0.9616], ["Er", 0.4149, 0.8156, 0.8245], ["O", 0.6658, 0.2004, 0.6781], ["O", 0.6682, 0.3158, 0.9595], ["O", 0.9164, 0.0739, 0.7549], ["O", 0.1822, 0.4536, 0.9097], ["O", 0.3289, 0.1471, 0.9614], ["In", 0.0823, 0.9846, 0.8817], ["O", 0.9681, 0.8293, 0.9111], ["In", 0.5024, 0.8538, 0.6424], ["In", 0.9907, 0.6716, 0.6456], ["In", 0.6423, 0.469, 0.9391], ["O", 0.2123, 0.1086, 0.7863], ["O", 0.4855, 0.4714, 0.9618], ["O", 0.8561, 0.278, 0.9043], ["In", 0.65, 0.5148, 0.6517], ["O", 0.0093, 0.5208, 0.8556], ["O", 0.2323, 0.0796, 0.8505], ["O", 0.8489, 0.1905, 0.6263], ["In", 0.8135, 0.8443, 0.6545], ["O", 0.4295, 0.7982, 0.6817], ["O", 0.3543, 0.818, 0.9045], ["O", 0.1549, 0.151, 0.678], ["O", 0.0366, 0.4734, 0.7516], ["O", 0.8063, 0.5386, 0.7931], ["O", 0.0931, 0.2918, 0.8468], ["In", 0.0086, 0.3707, 0.937], ["O", 0.6721, 0.8292, 0.9617], ["O", 0.1458, 0.6933, 0.7104], ["O", 0.8188, 0.6746, 0.6261], ["O", 0.46, 0.0092, 0.845], ["O", 0.0101, 0.1081, 0.9091], ["O", 0.2012, 0.3711, 0.7949], ["Er", 0.6496, 0.3429, 0.7102], ["In", 0.9488, 0.6888, 0.7104], ["In", 0.7651, 0.1179, 0.7046], ["O", 0.992, 0.9979, 0.6286], ["Er", 0.1105, 0.4756, 0.8245], ["O", 0.9984, 0.9979, 0.9627], ["In", 0.1669, 0.1522, 0.9403], ["Er", 0.147, 0.4881, 0.7103], ["In", 0.1704, 0.0016, 0.6535], ["In", 0.6715, 0.158, 0.8195], ["Er", 0.0038, 0.1807, 0.6544]]}, "definitions": "The barrier for holes is the channel's valence edge less the insulator's, and that for electrons is the insulator's conduction edge less the channel's. By our own rule, the glass's valence edge passes over one filled level for every 20 anions, which in oxides usually puts it 0.2 to 0.7 eV under the highest, and with nitrogen can put it further. Its conduction edge passes over up to as many empty levels that are spread over fewer than ten atoms.", "run_times": ["r²SCAN and HSE06 on the channel's crystal in our DFT code (4 atoms): 11 s on 16 vCPUs (Intel Xeon).", "melt, quench and vibrations of the glass with PET-MAD, 6 runs (110 atoms): 1,863 to 2,086 s each on 4 vCPUs (AMD EPYC).", "r²SCAN relaxation of the glass in our DFT code, 6 runs (110 atoms): 272 to 1,212 s each on 16 vCPUs (Intel Xeon).", "levels of the glass in our DFT code, once with HSE06 and twice with dielectric-dependent PBE0, 6 runs (110 atoms): 610 to 817 s each on 16 vCPUs (Intel Xeon).", "melt and quench of the insulator on the channel with PET-MAD, 10 runs (292 atoms): 490 to 2,083 s each on 16 vCPUs (AMD EPYC, Intel Xeon).", "r²SCAN relaxation of the stack in our DFT code, 10 runs (382 atoms): 544 to 1,823 s each on 16 vCPUs (Intel Xeon)."]}